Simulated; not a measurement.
{"formula": "Ca2Ru2SnSi", "space_group": "P4mm", "property": "relaxed structure and formation energy", "method": {"name": "r²SCAN", "program": "dft", "known_error": "On alloys and other crystals with few anions or none in our tests, it missed measured formation enthalpies by 0.05 eV per atom and volumes by 1.5% on average. Its competing phases and elements may have used any of our builds. Put on one zero, their energies agreed within 0.13 meV per atom in nine of ten, but about one magnetic run in fifty ended in another state."}, "notes": ["A learned potential took the relaxation's first steps, and DFT finished it. No distortion of lower symmetry was looked for, except any that an order of spins or orbitals brings, so the crystal may be unstable against one.", "The values with spin–orbit coupling rest on a further run, with no atom moved. All the others leave it out.", "The hull is built from a list of measured and predicted phases of these elements, in the same method. Most of those were relaxed by a learned potential and then loosely by DFT, which in a few left the potential's cell as it was.", "In our tests the cohesive energies of 22 transition metals missed by 0.4 eV per atom on average, and a compound carries its elements' errors in proportion.", "The states at the Fermi level are averaged over about 0.1 eV.", "A label such as Ca1 counts that element's sites, in the structure's order.", "Our list of phases has no other structure of this formula, so none was compared.", "r²SCAN puts grey tin, the reference for Sn, about 0.1 eV per atom too far below white tin, the metal (against the real difference in Mehl et al., arXiv:2010.07168). So a metal's formation energy can be about 0.1 eV too high for each Sn atom, as our fit to measured intermetallics also finds, with a wide scatter. That changes its energy above the hull only where elemental Sn is a competing phase."], "values": {"formation_energy_eV_per_atom": -0.574, "energy_above_hull_meV_per_atom": 70, "cohesive_energy_eV_per_atom": 4.69, "band_gap_eV": 0.0, "states_at_fermi_level_per_eV_per_atom": 0.34, "unenhanced_sommerfeld_coefficient_mJ_per_K2_per_mol_of_atoms": 0.81, "density_g_per_cm3": 5.4, "volume_Å3_per_atom": 21.97, "magnetic_order": "none", "formation_energy_with_spin_orbit_eV_per_atom": -0.573, "band_gap_with_spin_orbit_eV": 0.0, "states_at_fermi_level_with_spin_orbit_per_eV_per_atom": 0.34, "dimensions_of_bonding": 3, "is_polar": true, "nearest_neighbours_Å": {"Ru–Si": 2.4, "Ru–Sn": 2.66, "Ca–Ru": 2.97}, "neighbours": {"Ca1": "4 Ru at 2.97 Å, 4 Si at 3.27 Å and 1 Sn at 3.35 Å [1 more Sn at 3.49 Å]", "Ca2": "4 Ru at 3.12 Å, 2 Si at 3.18 and 3.66 Å and 4 Sn at 3.19 Å", "Ru": "2 Si at 2.40 Å (133° apart), 2 Sn at 2.66 Å, 4 Ca (2 at 2.97 and 2 at 3.12 Å) and 4 Ru at 3.10 Å", "Sn": "4 Ru at 2.66 Å and 5 Ca (4 at 3.19 and 1 at 3.35 Å) [1 more Ca at 3.49 Å]", "Si": "4 Ru at 2.40 Å and 6 Ca (1 at 3.18, 4 at 3.27 and 1 at 3.66 Å)"}, "shortest_distances_of_other_pairs_Å": {"Sn–Si": 3.96}, "lowest_mixture_of_other_formulas": [{"formula": "CaRu2Si2", "space_group": "I4/mmm", "share_of_atoms": 0.417, "formation_energy_eV_per_atom": -0.786, "structure_is_by_analogy": true}, {"formula": "Ca2Sn", "space_group": "Pnma", "share_of_atoms": 0.25, "formation_energy_eV_per_atom": -0.766, "structure_is_from": "the Materials Project"}, {"formula": "CaSn", "space_group": "Cmcm", "share_of_atoms": 0.167, "formation_energy_eV_per_atom": -0.75, "structure_is_from": "the Materials Project"}, {"formula": "Ru", "share_of_atoms": 0.167}], "energy_above_that_mixture_meV_per_atom": 70}, "structure": {"cell": {"a": 4.389, "c": 6.844}, "sites": [["Ca", "1a", 0, 0, 0], ["Ca", "1b", 0.5, 0.5, 0.3836], ["Ru", "2c", 0.5, 0, 0.7084], ["Sn", "1a", 0, 0, 0.4899], ["Si", "1b", 0.5, 0.5, 0.8489]], "relaxed_in": "r²SCAN", "before_relaxation": {"source": "a calculated one from the Open Quantum Materials Database", "space_group": "P4mm", "cell": {"a": 4.409, "c": 6.849}, "sites": [["Ca", "1a", 0, 0, 0], ["Ca", "1b", 0.5, 0.5, 0.3768], ["Ru", "2c", 0.5, 0, 0.7067], ["Sn", "1a", 0, 0, 0.4849], ["Si", "1b", 0.5, 0.5, 0.8517]]}}, "notes_on_the_results": {"notes": ["The formation energy is relative to fcc Ca, hcp Ru, grey Sn and diamond Si.", "No lower state came from starting with parallel spins."]}, "run_times": {"relaxation_and_ground_state": ["The learned potential PET-MAD, first guess at the structure, which DFT may not use (6 atoms): 13 s on 4 vCPUs (AMD EPYC).", "r²SCAN single point, 5 runs (6 atoms): from 8 s (256 k-points, light settings) to 16 s (640 k-points) on 4 vCPUs (AMD EPYC), summing to 56 s.", "r²SCAN relaxation (6 atoms, 294 k-points, 5 steps): 19 s on 4 vCPUs (AMD EPYC).", "r²SCAN single point with band energies (6 atoms, 384 k-points, bands at 160 k-points): 19 s on 4 vCPUs (AMD EPYC).", "r²SCAN single point with density of states (6 atoms, 245 k-points, 1,960-point k-mesh for the density of states): 14 s on 4 vCPUs (AMD EPYC).", "r²SCAN+SOC single point with density of states (6 atoms, 245 k-points, 1,960-point k-mesh for the density of states): 24 s on 16 vCPUs (AMD EPYC).", "Together these used 14 vCPU-minutes."]}}